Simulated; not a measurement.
{"formula": "Bi2CdPtO6", "space_group": "R3", "property": "spin–orbit splittings at the band edges", "method": {"name": "r²SCAN with spin–orbit coupling", "program": "dft", "known_error": "In our tests on 11 semiconductors with no atom heavier than tellurium, r²SCAN's split-off energies were typically 5% under the measured ones (in Carrier and Wei, arXiv:cond-mat/0403409), while its gaps are usually too narrow, and its spin splittings have had only one test against measurement (Sakano et al., arXiv:1205.3005)."}, "notes": ["The bands, and so the gap, were made self-consistent with spin–orbit coupling, with no atom moved.", "The ground state's gap with the coupling is from another run, whose band edges were sought in another way.", "Coordinates of k are in the reciprocal axes of the conventional cell.", "The remaining notes are on the crystal's structure and ground state.", "The gap of an oxide of Zn, Cd, In or tetravalent Sn in r²SCAN is often half the real one."], "caution": "Some of these results are doubtful; see the notes after them.", "values": {"r²SCAN_gap_without_the_coupling_eV": 1.25, "r²SCAN_gap_with_the_coupling_eV": 1.16, "valence_top_at": "near k = (0.02, 0.44, 0.71)", "conduction_bottom_at": "near k = (0.02, 0.48, 0.92)", "valence_spin_splitting_meV": 120, "valence_spin_splitting_coefficient_α_eV_Å": 0.52, "conduction_spin_splitting_meV": 35, "conduction_spin_splitting_coefficient_α_eV_Å": 0.39}, "structure": {"cell": {"a": 5.821, "c": 14.244}, "sites": [["Bi", "3a", 0, 0, 0], ["Bi", "3a", 0, 0, 0.4906], ["Cd", "3a", 0, 0, 0.2251], ["Pt", "3a", 0, 0, 0.7058], ["O", "9b", 0.0785, 0.3423, 0.776], ["O", "9b", 0.0939, 0.7073, 0.2821]], "relaxed_in": "r²SCAN", "starting_structure": "a calculated one from the Alexandria database"}, "ground_state": {"method": "r²SCAN", "program": "dft", "energy_above_hull_meV_per_atom": 60, "magnetic_order": "none"}, "notes_on_the_results": {"notes": ["r²SCAN's gap with the coupling, 1.16 eV, is well under HSE06's with spin–orbit coupling, 2.09, which can make the spin splittings many times too large.", "Without the coupling, neither edge is a threefold level that lies clear of the other bands, so no split-off energy is given.", "Spins at the valence edge: the band's two branches lie 118 meV apart. The edge lies 0.146 Å⁻¹ from the zone-boundary point k = (0, 0.5, 1), where time reversal makes them meet, and 37 meV higher than the band there. Near that point they part by 2αk, with a linear coefficient α of 0.52 eV Å roughly along [1 3 1], 0.27 roughly along [1 0 0], and next to nothing at right angles to both. The spins mix Rashba's pattern with a radial one. Their component along any one axis makes up at most 81% of their squared length, with each direction of k weighted by its splitting squared. The points that are equivalent to it, or nearly, have other axes, and over them all the share is 44%. Rashba's pattern makes up 34% of the spins' squared length, with the same weights.", "Spins at the conduction edge: the band's two branches lie 35 meV apart. The edge lies 0.045 Å⁻¹ from the zone-boundary point k = (0, 0.5, 1), where time reversal makes them meet, and 9.1 meV lower than the band there. Near that point they part by 2αk, with a linear coefficient α of 0.39 eV Å along [1 −3 −2], 0.26 roughly along [2 −2 1], and next to nothing at right angles to both. The spins mix Rashba's pattern with a radial one. Their component along any one axis makes up at most 71% of their squared length, with each direction of k weighted by its splitting squared. The points that are equivalent to it, or nearly, have other axes, and over them all the share is 53%. Rashba's pattern makes up 66% of the spins' squared length, with the same weights."]}, "run_times": {"this_property": ["r²SCAN+SOC single point with band energies (10 atoms, 4×4×4 k-mesh, with a search for the band edges over many further k-points): 11 s on 16 vCPUs (AMD EPYC)."]}}